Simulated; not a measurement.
{"formula": "NaB3O5", "space_group": "P2_1/c", "property": "relaxed structure and ground state", "method": {"name": "MS2", "program": "VASP 6.6.1", "in_general": "The crystal is relaxed with density functional theory in VASP, a plane-wave PAW code, using MS2, a meta-GGA functional, with spin. DFT starts from a learned potential's guess (PET-MAD or PET-OMat) where that lies near the starting structure, and from the starting structure too where the guess goes far. A few collinear magnetic orders are tried wherever a moment survives, and the relaxation keeps the starting symmetry unless such an order lowers it. All this is at 0 K, for perfectly ordered crystals, without zero-point energy, spin–orbit coupling, a Hubbard U or long-range dispersion forces. VASP gives the energies, forces and stresses, and our own optimiser moves the atoms and the cell, with the stress corrected for the finite cutoff. In our tests, runs on one structure settled in states up to 0.17 eV per atom apart, and volumes were up to 8% too small."}, "structure": {"cell": {"a": 8.988, "b": 11.028, "c": 12.039, "beta": 90.3}, "sites": [["Na", "4e", 0.0628, 0.1673, 0.2124], ["Na", "4e", 0.3895, 0.0899, 0.0785], ["Na", "4e", 0.4081, 0.6314, 0.0622], ["B", "4e", 0.0123, 0.2216, 0.9178], ["B", "4e", 0.1462, 0.6039, 0.4629], ["B", "4e", 0.2051, 0.6192, 0.6632], ["B", "4e", 0.2467, 0.1581, 0.4628], ["B", "4e", 0.2746, 0.1154, 0.6739], ["B", "4e", 0.2885, 0.5387, 0.845], ["B", "4e", 0.3236, 0.5438, 0.3099], ["B", "4e", 0.3556, 0.1672, 0.8586], ["B", "4e", 0.362, 0.7397, 0.7868], ["O", "4e", 0.0201, 0.6761, 0.4774], ["O", "4e", 0.0603, 0.6784, 0.6736], ["O", "4e", 0.1128, 0.1888, 0.4014], ["O", "4e", 0.1757, 0.5757, 0.3556], ["O", "4e", 0.2219, 0.5186, 0.7447], ["O", "4e", 0.2193, 0.1633, 0.5803], ["O", "4e", 0.2277, 0.5678, 0.5523], ["O", "4e", 0.3022, 0.5037, 0.1941], ["O", "4e", 0.3073, 0.0399, 0.4301], ["O", "4e", 0.2985, 0.2014, 0.7571], ["O", "4e", 0.3188, 0.7139, 0.6816], ["O", "4e", 0.3511, 0.6525, 0.869], ["O", "4e", 0.3667, 0.2514, 0.4428], ["O", "4e", 0.397, 0.0499, 0.8777], ["O", "4e", 0.4201, 0.6503, 0.3143]], "relaxed_in": "MS2", "starting_structure": "a measured one from the Crystallography Open Database", "before_relaxation": {"space_group": "P2_1/c", "cell": {"a": 8.99, "b": 11.033, "c": 12.107, "beta": 90.5}, "sites": [["Na", "4e", 0.0594, 0.161, 0.2141], ["Na", "4e", 0.3858, 0.0949, 0.0805], ["Na", "4e", 0.3992, 0.63, 0.0638], ["B", "4e", 0.0154, 0.2197, 0.9165], ["B", "4e", 0.1452, 0.6018, 0.4649], ["B", "4e", 0.2049, 0.6195, 0.6643], ["B", "4e", 0.2488, 0.1577, 0.4641], ["B", "4e", 0.2773, 0.1189, 0.6741], ["B", "4e", 0.286, 0.5403, 0.8471], ["B", "4e", 0.3214, 0.5399, 0.3115], ["B", "4e", 0.3603, 0.1726, 0.8572], ["B", "4e", 0.3601, 0.7412, 0.7882], ["O", "4e", 0.0177, 0.6729, 0.4795], ["O", "4e", 0.0598, 0.6797, 0.6742], ["O", "4e", 0.1157, 0.1913, 0.4008], ["O", "4e", 0.1735, 0.5718, 0.3593], ["O", "4e", 0.221, 0.5198, 0.7472], ["O", "4e", 0.2231, 0.1664, 0.5803], ["O", "4e", 0.2273, 0.5677, 0.5546], ["O", "4e", 0.2973, 0.5009, 0.1969], ["O", "4e", 0.3031, 0.0365, 0.4326], ["O", "4e", 0.3084, 0.2056, 0.7545], ["O", "4e", 0.3193, 0.7147, 0.6837], ["O", "4e", 0.3477, 0.6555, 0.8709], ["O", "4e", 0.3723, 0.2457, 0.4408], ["O", "4e", 0.3953, 0.0541, 0.8796], ["O", "4e", 0.4169, 0.6472, 0.3163]]}}, "values": {"volume_Å3_per_atom": 11.05, "density_g_per_cm3": 2.26, "formation_energy_eV_per_atom": -2.43, "band_gap_eV": 5.7, "least_direct_gap_eV": 5.7, "magnetic_order": "none"}, "measured": ["The calculation began from the structure of COD 2107353 (Krogh-Moe, Acta Crystallographica Section B, 1972)."], "notes_on_the_results": {"notes": ["Relaxed NaB₃O₅: space group P2_1/c, 108 atoms in the primitive cell, 11.05 Å³ per atom, 2.26 g/cm³", "Neighbours: Na1 has 7 O at 2.33 to 2.83 Å. Na2 has 6 O at 2.24 to 2.78 Å [1 more O at 3.12 Å]. Na3 has 6 O at 2.33 to 2.75 Å [1 more O at 3.04 Å]. B1, B2, B5, B6, B8 and B9 have 3 O at 1.34 to 1.40 Å. B3, B4 and B7 have 4 O at 1.44 to 1.51 Å. O1, O2, O3, O4, O7, O8, O11, O12 and O15 have 2 B at 1.35 to 1.48 Å (119 to 130° apart) and 1 Na at 2.24 to 2.50 Å. O5, O9 and O14 have 2 B at 1.35 to 1.49 Å (117 to 137° apart) and 2 Na at 2.46 to 2.78 Å. O6 and O10 have 2 B at 1.34 to 1.44 Å (120 to 138° apart) and 1 Na at 2.62 to 2.83 Å. O13 has 2 B at 1.36 and 1.51 Å (121° apart) and 2 Na at 2.40 and 2.42 Å. The shortest Na–B distance is 2.80 Å and Na–Na 3.39 Å.", "Formation energy: −2.430 eV per atom, from bcc Na (space group Im-3m), α-rhombohedral B (space group R-3m) and O₂ molecules.", "Magnetism: no moments survive from a start with parallel spins.", "Band gap (MS2): 5.70 eV, direct, at Γ."]}, "run_times": {"this_calculation": ["The learned potential PET-MAD, first guess at the structure, which DFT may not use (108 atoms): 37 s on 4 vCPUs (Intel Xeon).", "VASP, MS2 single point, 2 runs (108 atoms): 22 min (4 k-points, spin-polarised, light settings) and 40 min (24 k-points) on 16 vCPUs (Intel Xeon).", "The learned potential PET-OMat, finite-difference Hessian to precondition DFT's relaxation (108 atoms): 42 s on 4 vCPUs (Intel Xeon).", "VASP, MS2 relaxation (108 atoms, 4 k-points, 5 steps): 76 min on 32 vCPUs (AMD EPYC).", "VASP, MS2 single point with band energies (108 atoms, 12 k-points, bands at 61 k-points): 2.1 h on 32 vCPUs (AMD EPYC).", "Together these used 125 vCPU-hours."]}}